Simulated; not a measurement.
{"title": "HF breaking the Si–N back bond (to *NH) of (*N)₂(*NH)Si(SH), with H₂O as the proton's relay, on β-Si₃N₄(0001) with 6.0 NH₂ and 6.0 NH per nm²", "sort": "cleavage of a back bond", "process": "chemical etching, by neutral molecules or atoms in a vacuum, with no ions, light or solvent", "equation": "(*N)₂(*NH)Si(SH) + HF(g) + H₂O(g) → (*N)₂SiF(SH) + *NH₂ + H₂O(g)", "notation": "A star marks an atom that is bound to the rest of the solid, a dot a dangling bond, and (g) one molecule or atom in the gas.", "surface": "β-Si₃N₄(0001) with 6.0 NH₂ and 6.0 NH per nm². On the reacting Si atom, SH took the place of NH₂.", "molecules": ["HF, hydrogen fluoride", "H₂O, water"], "series": [{"series": "A molecule breaks one of a surface atom's bonds (the etchant: HF; the surface: β-Si₃N₄(0001) with 6.0 NH₂ and 6.0 NH per nm²; the site: 1; the bond: to *NH (a back bond); the atom's end groups: (SH); the atom's bonds to the solid: 3)", "what_changes": "the proton's relay", "here": "H₂O"}, {"series": "A molecule breaks one of a surface atom's bonds (the etchant: HF; the proton's relay: H₂O; the surface: β-Si₃N₄(0001) with 6.0 NH₂ and 6.0 NH per nm²; the site: 1; the bond: to *NH (a back bond); the atom's bonds to the solid: 3)", "what_changes": "the atom's end groups", "here": "(SH)"}, {"series": "A molecule breaks one of a surface atom's bonds (the etchant: HF; the proton's relay: H₂O; the atom's end groups: (SH); the atom's bonds to the solid: 3; the kind of bond: one to the solid)", "what_changes": "the surface and its site, and where an atom has unlike bonds the one that breaks", "here": "β-Si₃N₄(0001) with 6.0 NH₂ and 6.0 NH per nm²; site 1; (*N)₂(*NH)Si(SH); bond to *NH (a back bond)"}], "method": {"slab": "The slab was cut from the bulk crystal, with five atomic planes. Its lowest layers are held at the bulk's places, and their cut bonds are capped with H. Its top was annealed with the learned potential PET-MAD-S 1.6, and r²SCAN+rVV10 then chose among several forms. For this record DFT relaxed all but the 60 held atoms of the slab's 158 (Si₄₅N₆₈H₄₄S), in a periodic cell of 13.16 by 13.16 Å at 120° (1.50 nm²) that is 25 Å high. The cell's sides and the held atoms' places were set beforehand, with our DFT code, another plane-wave PAW code.", "dft": "Plane-wave PAW DFT in VASP 6.6.1, with a cutoff of 500 eV, the Γ point alone, Gaussian smearing of 0.01 eV and a dipole correction. Each gas is one molecule in a box, at the same cutoff. The PAW datasets are VASP's F_GW_new, H_GW, N_GW_new, O_GW_new, S_h and Si, whose projectors are applied in real space on slabs. Structures were converged on r²SCAN+rVV10's own forces, to 0.03 eV/Å unless a doubt says otherwise, by our optimiser, in which a learned potential only chooses the next point. Each energy is then a single point from a fresh start, with its total moment held at a whole number. Where a closed shell on a slab had orbitals that polarise easily, or a narrow gap, a start with opposed moments was tried too, and a triplet if that won, if the gap was narrow or, in r²SCAN+rVV10, if one atom had filled and empty levels close together. A molecule with a small gap was tried at other total moments. Other methods began from r²SCAN+rVV10's moments, and on a slab kept an open shell's total. The lowest state is given, and that search can miss a lower one. The values in HSE06-D3(BJ), rev-vdW-DF2 and RPBE are such single points on r²SCAN+rVV10's structures, and not those methods' own minima or saddles. RPBE has no dispersion term, so can put a state that dispersion binds, as it does a large adsorbed molecule, far too high. Short launches in RPBE start each run, seed its spins, and print the charges of r²SCAN+rVV10's orbitals, which they then hold still. Their energies and forces, of which VASP can warn, aren't used. HSE06's exact exchange is on VASP's coarser grid (PRECFOCK = Fast), which by an estimate puts about 1% of such cases off by 0.02 to 0.05 eV, or over 10% of a small value.", "search": "Paths were searched with the potential PET-MAD (PET-MAD-S 1.6, learned from r²SCAN without spin), with D3(BJ) added. From 1 choice of reacting atoms it relaxed 176 poses with the bonds half made, tried to climb from 28 of them to saddles, and drove the bonds from 16 other starts, and found 11 paths, repeats included. 7 of the lowest paths were then tried in DFT. The record gives one that runs downhill from the gas if there is one, and otherwise the lowest, preferring those without side reactions. Each saddle has a negative curvature in DFT, and was followed down on both sides. A lower path, or another reaction altogether, may exist. Any barrier between the gas and the path's start wasn't searched for in DFT. Beside those counts, a second search from 33 new starts, with another learned potential, offered DFT two further paths. The lowest product was also sought by a second search, from new starts. Adsorbed forms were then sought again, by 356 relaxations on PET-MAD, this time also keeping those in which a proton passes to a base. Some began on the nearby NH₂ groups, which was only tried for hydrogen halides. DFT relaxed 4 of the new forms, which gave the adsorbed complex.", "clusters": "A value “on a cluster” is the slab's in HSE06-D3(BJ), plus the named method's less HSE06-D3(BJ)'s on H23FN8OSSi5, which is cut from each structure around the reacting atoms, with H on its 13 cut bonds. A gas is its own cluster. Those runs are PySCF's, all-electron and scalar-relativistic (X2C), with density fitting and no counterpoise correction. The functionals are in x2c-TZVPPall with added diffuse functions, and the VV10 and rVV10 terms are evaluated on densities that were converged without them. Whatever the cluster leaves out, such as most of a molecule's binding by dispersion, stays the hybrid's. As a test of the cut, the change from r²SCAN+rVV10 to HSE06-D3(BJ) in the barrier differs by 0.03 eV between cluster and slab, or 1% of that value. In six steps of deposition, ωB97M-V's values on a cluster lay a mean 0.07 eV (6%) from its values on the whole slab in our DFT code, mostly binding more, and 0.19 eV (25%) for one adsorption.", "zero_point_terms": "They are harmonic, from the vibrations of 13 atoms at and around the reacting bonds, with all the others held. DFT's are from central differences of 0.03 Å, which soften the turning of an X–H, so that a free H₂'s or HF's reads up to about 200i cm⁻¹. "}, "known_errors": ["Where 17 saddles from the same search were set against experiments, mostly for small molecules on silicon and metals, r²SCAN+rVV10's energy from the gas was off by 0.38 eV on average (70% of their mean size), and too low in 16. Against seven measured activation energies of eliminations from silanes, halodisilanes and germanes in the gas, r²SCAN+rVV10 with zero-point terms was off by 0.18 eV on average (8%), and missed our mark on the changes between like reactions (0.28 eV off, or about 100% of their mean size). On those molecules ωB97M-V (7%) and CCSD(T) (5%) met our marks. The highest step of one atom's removal didn't predict the measured activation energies of eight whole etches of Si and SiO₂, and missed our mark. Three of those, all by halogens or their atoms, had a stage for which no path to a stable product was found, and the other five were off by 0.8 eV on average (about 80%). These checks, and any counts of repeated searches, are from calculations in our DFT code, another code. The quickest 26 of 28 steps that were searched afresh in both codes had the same sort of outcome, though in one a search found only a part of the path. Their r²SCAN+rVV10 barriers and other energies differed by a mean 0.018 eV (under 2%), and by at most 0.05 eV but for two reaction energies (0.13 and 0.28 eV), whose searches probably found different products. The other 2 weren't compared.", "In a random 44 steps with a whole barrier, a harder search from another seed moved that by a mean 0.04 eV (3%), and lowered no highest saddle by over 0.05 eV, but in two it found only a barrier 0.3 or 0.5 eV (5 or 48%) higher. Of eight with a partial or stray path, it lowered one by 1.05 eV (75% of those barriers' mean). Of 11 with no barrier, it gave a saddle in one. ", "Energies are electronic ones, extrapolated to no smearing, with no zero-point, thermal or entropy terms and no spin–orbit coupling. They hold for this slab and coverage, and the slab's size wasn't varied for this case.", "A lower adsorbed form may still lie nearby. "], "doubts": ["The crystal's own narrow channels run straight through the slab, to its held back.", "Some of these results are doubtful; see the notes after them."], "reacting_bonds": {"mechanism_searched": "The reacting Si atom gains F, and the N atom from which it parts gains H. The proton goes by way of H₂O, which takes it and gives up one of its own.", "site_and_mechanism": "by a relay", "bonds_to_form": ["Si85–F159", "O161–H160", "N99–H162"], "bonds_to_break": ["F159–H160", "O161–H162", "Si85–N99"]}, "outcome": "4 saddles were found on the path. The step's largest rise is from the adsorbed complex to the products apart. Its path passes a lower adduct in which the bond stays as a dative one (intermediate 5, 0.68 eV below the product in r²SCAN+rVV10 with the relay still bound, and perhaps far less without it), and like steps that are written as additions stop at that adduct.", "values": [{"quantity": "barrier", "definition": "The energy of saddle 4 less that of the adsorbed complex. It's the path's largest rise from a minimum to a later saddle. The path itself starts 0.12 eV above the latter, and no barrier between those two was calculated.", "eV": {"r²SCAN+rVV10": 2.17, "HSE06-D3(BJ)": 2.24, "rev-vdW-DF2": 2.24, "RPBE": 2.49, "ωB97M-V on a cluster": 2.07}, "agreement": "The slab's 3 methods with dispersion span 0.07 eV, or 3% of r²SCAN+rVV10's value.", "zero_point_term_to_add_eV": {"r²SCAN+rVV10": 0.01}}, {"quantity": "saddle's energy from the gas", "definition": "The energy of saddle 4 less that of the reactants apart. It's negative where the saddle lies below the gas's level.", "eV": {"r²SCAN+rVV10": 0.78, "HSE06-D3(BJ)": 0.99, "rev-vdW-DF2": 0.9, "RPBE": 1.79, "ωB97M-V on a cluster": 0.93}, "agreement": "The slab's 3 methods with dispersion agree on the sign, and span 0.21 eV, or 27% of r²SCAN+rVV10's value. RPBE, without dispersion, has the same sign as r²SCAN+rVV10.", "zero_point_term_to_add_eV": {"r²SCAN+rVV10": 0.23}}, {"quantity": "reverse barrier", "definition": "The energy of saddle 1 less that of intermediate 2. It's the largest such rise on the way back from the path's end.", "eV": {"r²SCAN+rVV10": 1.27, "HSE06-D3(BJ)": 1.22, "rev-vdW-DF2": 1.18, "RPBE": 1.29, "ωB97M-V on a cluster": 1.25}, "agreement": "The slab's 3 methods with dispersion span 0.09 eV, or 7% of r²SCAN+rVV10's value.", "zero_point_term_to_add_eV": {"r²SCAN+rVV10": -0.1}}, {"quantity": "largest rise", "definition": "Each method's own largest rise from one state to a later one, between the reactants and the products, among the states that it calculated. In r²SCAN+rVV10 it's from the adsorbed complex to the products apart.", "eV": {"r²SCAN+rVV10": 2.7, "HSE06-D3(BJ)": 2.69, "rev-vdW-DF2": 2.69, "RPBE": 2.49, "ωB97M-V on a cluster": 2.55}, "agreement": "The slab's 3 methods with dispersion span 0.01 eV, or 0% of r²SCAN+rVV10's value.", "zero_point_term_to_add_eV": {"r²SCAN+rVV10": -0.1}}, {"quantity": "adsorption energy", "definition": "The energy of the adsorbed complex less that of the reactants apart. It's negative where the gas binds, and includes a proton's move to a base. Only places near the reacting sites were searched.", "eV": {"r²SCAN+rVV10": -1.4, "HSE06-D3(BJ)": -1.26, "rev-vdW-DF2": -1.34, "RPBE": -0.7, "ωB97M-V on a cluster": -1.14}, "agreement": "The slab's 3 methods with dispersion agree on the sign, and span 0.14 eV, or 10% of r²SCAN+rVV10's value. RPBE, without dispersion, has the same sign as r²SCAN+rVV10.", "zero_point_term_to_add_eV": {"r²SCAN+rVV10": 0.22}}, {"quantity": "reaction energy", "definition": "The energy of the products apart less that of the reactants apart. It's negative where the step releases energy. The surface after was relaxed from this path's end, and may not be in its lowest form.", "eV": {"r²SCAN+rVV10": 1.31, "HSE06-D3(BJ)": 1.43, "rev-vdW-DF2": 1.35, "RPBE": 1.78, "ωB97M-V on a cluster": 1.41}, "agreement": "The slab's 3 methods with dispersion agree on the sign, and span 0.12 eV, or 9% of r²SCAN+rVV10's value. RPBE, without dispersion, has the same sign as r²SCAN+rVV10.", "zero_point_term_to_add_eV": {"r²SCAN+rVV10": 0.13}}, {"quantity": "reaction energy to the lowest product found", "definition": "The same equation's energy, to the lowest product of a separate search over sites and conformers, which a learned potential proposed and DFT relaxed. No path to that product was calculated. This case's series take this value. Its route or site: by a relay. In it Si85 is bonded to F159, N94, N79, N100 and S157; N99 is bonded to H162, H132 and Si72; F159 is bonded to Si85; H162 is bonded to N99. The lowest product also has Si85–N100 formed, which its energy includes.", "eV": {"r²SCAN+rVV10": 1.2, "HSE06-D3(BJ)": 1.34, "rev-vdW-DF2": 1.24, "RPBE": 1.69}, "agreement": "The slab's 3 methods with dispersion agree on the sign, and span 0.14 eV, or 12% of r²SCAN+rVV10's value. RPBE, without dispersion, has the same sign as r²SCAN+rVV10."}, {"quantity": "reaction energy before anything leaves", "definition": "The energy of the path's end less that of the reactants apart.", "eV": {"r²SCAN+rVV10": 0.68, "HSE06-D3(BJ)": 0.88, "rev-vdW-DF2": 0.78, "RPBE": 1.63, "ωB97M-V on a cluster": 0.86}, "agreement": "The slab's 3 methods with dispersion agree on the sign, and span 0.20 eV, or 29% of r²SCAN+rVV10's value. RPBE, without dispersion, has the same sign as r²SCAN+rVV10.", "zero_point_term_to_add_eV": {"r²SCAN+rVV10": 0.25}}, {"quantity": "desorption energy of what leaves", "definition": "The energy of the products apart less that of the path's end. It includes the surface's relaxation afterwards, and no barrier to it was searched for.", "eV": {"r²SCAN+rVV10": 0.62, "HSE06-D3(BJ)": 0.55, "rev-vdW-DF2": 0.57, "RPBE": 0.15, "ωB97M-V on a cluster": 0.54}, "agreement": "The slab's 3 methods with dispersion agree on the sign, and span 0.07 eV, or 11% of r²SCAN+rVV10's value. RPBE, without dispersion, has the same sign as r²SCAN+rVV10.", "zero_point_term_to_add_eV": {"r²SCAN+rVV10": -0.12}}], "rate_constants": {"about": "log₁₀ of rates in s⁻¹ over one saddle at one site, by harmonic transition-state theory. Each takes its method's energies, and r²SCAN+rVV10's quantum vibrations of the atoms that the zero-point terms cover, with those under 50 cm⁻¹ raised to that. The spread is that of the methods with dispersion. It isn't the whole error, since tunnelling, other paths, anharmonic motion and the other atoms' entropy are left out. None is given where a barrier is too low for the theory, or from a molecule that the method binds by under 3kT. They haven't been checked against measurements, and aren't rates of growth or etching.", "tables": [{"of": "From the adsorbed complex over saddle 4. The products lie above this saddle, so the whole step can be far slower. ", "rates": [{"celsius": 25, "log10_per_second": {"r²SCAN+rVV10": -24.6, "HSE06-D3(BJ)": -25.8, "rev-vdW-DF2": -25.8, "RPBE": -30.0, "ωB97M-V on a cluster": -22.8}, "spread_in_decades": 3.0}, {"celsius": 250, "log10_per_second": {"r²SCAN+rVV10": -8.6, "HSE06-D3(BJ)": -9.3, "rev-vdW-DF2": -9.3, "RPBE": -11.7, "ωB97M-V on a cluster": -7.7}, "spread_in_decades": 1.6}, {"celsius": 600, "log10_per_second": {"r²SCAN+rVV10": -0.2, "HSE06-D3(BJ)": -0.6, "rev-vdW-DF2": -0.6, "RPBE": -2.0, "ωB97M-V on a cluster": 0.4}, "spread_in_decades": 1.0}]}, {"of": "Backwards from intermediate 2 over saddle 1. The molecule can desorb instead, so this doesn't rank gases by how readily they react.", "rates": [{"celsius": 25, "log10_per_second": {"r²SCAN+rVV10": -7.6, "HSE06-D3(BJ)": -6.8, "rev-vdW-DF2": -6.1, "RPBE": -7.9, "ωB97M-V on a cluster": -7.3}, "spread_in_decades": 1.5}, {"celsius": 250, "log10_per_second": {"r²SCAN+rVV10": 0.8, "HSE06-D3(BJ)": 1.2, "rev-vdW-DF2": 1.6, "RPBE": 0.6, "ωB97M-V on a cluster": 0.9}, "spread_in_decades": 0.8}, {"celsius": 600, "log10_per_second": {"r²SCAN+rVV10": 5.2, "HSE06-D3(BJ)": 5.5, "rev-vdW-DF2": 5.7, "RPBE": 5.1, "ωB97M-V on a cluster": 5.3}, "spread_in_decades": 0.5}]}]}, "notes": ["In the adsorbed complex a proton is already shared or has passed to a base, and no other bond has changed. That is the lowest state found before the highest saddle.", "Where two minima follow each other on the path, the saddle between them wasn't located. They can differ in conformation or in bonding."], "states": {"about": "All of these are r²SCAN+rVV10's, unless a key names another method. An atom's number is its place in the cell, and a bonded neighbour is any atom within about 1.3 times the sum of the covalent radii, which at a saddle can be a mere contact. Energies count from the surface before the step, with any arriving gas far away. An imaginary wavenumber is from DFT's curvature along a direction that the optimiser's model gave, so its size is roughly a lower limit. Stiff vibrations are the harmonic ones above 1300 cm⁻¹, of the atoms around the reacting bonds alone. A slab's gap and edges are those of the whole thin slab at its k-points, surface states and underside included, so they aren't the material's own. Where a molecule has no bound empty level, its LUMO is a state of its box. The dipole is the whole cell's, and is positive where its positive end is on top. Bader's charges are from VASP's smooth valence density, in basins that critic2 found, and in tests lay up to 0.23 e from those of our DFT code (about 6% of Si's, and 10% of H's). ", "in_order": [{"state": "the surface before the step", "is": "a minimum", "lengths_Å": {"Si85–N99": 1.7}, "stiff_vibrations_per_cm": [2632, 3404], "bonded_neighbours_Å": {"Si85": "N99 1.70, N94 1.72, N79 1.73, S157 2.16", "N99": "H132 1.02, Si85 1.70, Si72 1.71"}, "bader_charges_e": {"Si85": 3.0, "N99": -2.02}, "gap_eV": {"r²SCAN+rVV10": 3.91, "HSE06-D3(BJ)": 4.36}, "band_edges_from_the_vacuum_eV": {"r²SCAN+rVV10": {"highest_filled": -4.55, "lowest_empty": -0.64}, "HSE06-D3(BJ)": {"highest_filled": -5.16, "lowest_empty": -0.8}}, "dipole_e_Å": 0.5, "angles_deg": {"Si85–N99–Si72": 128}}, {"state": "the first arriving gas", "is": "a molecule of HF", "lengths_Å": {"F159–H160": 0.92}, "stiff_vibrations_per_cm": [4055], "bonded_neighbours_Å": {"F159": "H160 0.92", "H160": "F159 0.92"}, "bader_charges_e": {"F159": -0.77, "H160": 0.77}, "homo_lumo_gap_eV": {"r²SCAN+rVV10": 9.72, "HSE06-D3(BJ)": 10.73}}, {"state": "the second arriving gas", "is": "a molecule of H₂O", "lengths_Å": {"O161–H162": 0.96}, "stiff_vibrations_per_cm": [1629, 3778, 3882], "bonded_neighbours_Å": {"O161": "H162 0.96, H163 0.96", "H162": "O161 0.96"}, "bader_charges_e": {"O161": -1.25, "H162": 0.62}, "homo_lumo_gap_eV": {"r²SCAN+rVV10": 7.19, "HSE06-D3(BJ)": 7.95}}, {"state": "the adsorbed complex", "is": "a minimum off the path, the lowest that was found before the step's heavy atoms react, which may lie at another site", "energy_eV": -1.4, "lengths_Å": {"O161–H160": 1.0, "F159–H160": 1.59, "O161–H162": 3.95, "H162–N140": 1.03, "F159–H144": 1.37}, "stiff_vibrations_per_cm": [1670, 2624, 3118, 3173, 3304, 3839], "bonded_neighbours_Å": {"N140": "H146 1.02, H162 1.03, H144 1.12, Si89 1.81", "H144": "N140 1.12", "F159": "none", "H160": "O161 1.00", "O161": "H163 0.96, H160 1.00", "H162": "N140 1.03"}, "bader_charges_e": {"N140": -1.6, "H144": 0.6, "F159": -0.81, "H160": 0.69, "O161": -1.34, "H162": 0.52, "sum over the atoms from the gas": -0.31}, "gap_eV": {"r²SCAN+rVV10": 4.09, "HSE06-D3(BJ)": 4.6}, "dipole_e_Å": 0.31, "other_bonds_since_the_reactants": "N140–H162 formed"}, {"state": "the path's start", "is": "a minimum", "energy_eV": -1.27, "lengths_Å": {"Si85–F159": 6.05, "O161–H160": 1.52, "N99–H162": 3.26, "F159–H160": 0.98, "O161–H162": 0.98, "Si85–N99": 1.7}, "stiff_vibrations_per_cm": [1667, 2635, 2915, 3140, 3394, 3513], "bonded_neighbours_Å": {"Si85": "N99 1.70, N94 1.72, N79 1.73, S157 2.16", "N99": "H132 1.02, Si85 1.70, Si72 1.71", "F159": "H160 0.98", "H160": "F159 0.98", "O161": "H162 0.98, H163 1.00", "H162": "O161 0.98"}, "bader_charges_e": {"Si85": 3.0, "N99": -2.02, "F159": -0.84, "H160": 0.77, "O161": -1.34, "H162": 0.66, "sum over the atoms from the gas": -0.1}, "gap_eV": {"r²SCAN+rVV10": 4.18, "HSE06-D3(BJ)": 4.72}, "dipole_e_Å": 0.0}, {"state": "saddle 1", "is": "a saddle", "energy_eV": 0.42, "lengths_Å": {"Si85–F159": 4.08, "O161–H160": 1.33, "N99–H162": 1.14, "F159–H160": 1.05, "O161–H162": 1.52, "Si85–N99": 1.81}, "angles_deg": {"H160–F159–Si85": 75, "N99–Si85–F159": 63, "F159–H160–O161": 172, "H162–O161–H160": 95, "O161–H162–N99": 157, "Si85–N99–H162": 125}, "imaginary_wavenumber_per_cm": 509, "stiff_vibrations_per_cm": [1382, 1421, 1840, 2106, 2270, 3254, 3780], "bonded_neighbours_Å": {"Si85": "N94 1.71, N79 1.75, N99 1.81, S157 2.11", "N99": "H132 1.03, H162 1.14, Si72 1.78, Si85 1.81", "F159": "H160 1.05", "H160": "F159 1.05", "O161": "H163 0.96", "H162": "N99 1.14"}, "bader_charges_e": {"Si85": 2.97, "N99": -1.88, "F159": -0.82, "H160": 0.71, "O161": -1.3, "H162": 0.57}, "gap_eV": {"r²SCAN+rVV10": 4.52, "HSE06-D3(BJ)": 5.02}, "dipole_e_Å": -0.47}, {"state": "intermediate 1", "is": "a minimum", "energy_eV": -0.36, "lengths_Å": {"Si85–F159": 3.76, "O161–H160": 1.11, "N99–H162": 1.1, "F159–H160": 1.25, "O161–H162": 2.82, "Si85–N99": 1.8}}, {"state": "saddle 2", "is": "a saddle", "energy_eV": -0.35, "lengths_Å": {"Si85–F159": 3.59, "O161–H160": 1.07, "N99–H162": 1.11, "F159–H160": 1.33, "O161–H162": 3.02, "Si85–N99": 1.8}, "angles_deg": {"H160–F159–Si85": 112, "N99–Si85–F159": 56, "F159–H160–O161": 169, "H162–O161–H160": 65, "O161–H162–N99": 102, "Si85–N99–H162": 111}, "stiff_vibrations_per_cm": [1320, 1540, 1586, 2057, 2149, 2439, 3211, 3714], "bonded_neighbours_Å": {"Si85": "N94 1.70, N79 1.74, N99 1.80, S157 2.12", "N99": "H132 1.04, H162 1.11, Si72 1.80, Si85 1.80", "F159": "none", "H160": "O161 1.07", "O161": "H163 0.96, H160 1.07", "H162": "N99 1.11"}, "bader_charges_e": {"Si85": 2.97, "N99": -1.89, "F159": -0.82, "H160": 0.69, "O161": -1.39, "H162": 0.54}, "gap_eV": {"r²SCAN+rVV10": 4.46, "HSE06-D3(BJ)": 5.03}, "dipole_e_Å": -0.36}, {"state": "intermediate 2", "is": "a minimum", "energy_eV": -0.84, "lengths_Å": {"Si85–F159": 4.33, "O161–H160": 0.99, "N99–H162": 1.1, "F159–H160": 1.64, "O161–H162": 4.34, "Si85–N99": 1.8}, "stiff_vibrations_per_cm": [1366, 1535, 1673, 2187, 2553, 3181, 3242, 3833], "bonded_neighbours_Å": {"Si85": "N94 1.69, N79 1.72, N99 1.80, S157 2.13", "N99": "H132 1.04, H162 1.10, Si85 1.80, Si72 1.80", "F159": "none", "H160": "O161 0.99", "O161": "H163 0.96, H160 0.99", "H162": "N99 1.10"}, "bader_charges_e": {"Si85": 2.98, "N99": -1.89, "F159": -0.83, "H160": 0.69, "O161": -1.33, "H162": 0.53}, "gap_eV": {"r²SCAN+rVV10": 4.43, "HSE06-D3(BJ)": 5.0}, "dipole_e_Å": -0.06}, {"state": "intermediate 3", "is": "a minimum", "energy_eV": -0.29, "lengths_Å": {"Si85–F159": 3.31, "O161–H160": 1.02, "N99–H162": 1.11, "F159–H160": 1.46, "O161–H162": 3.31, "Si85–N99": 1.8}}, {"state": "saddle 3", "is": "a saddle", "energy_eV": 0.16, "lengths_Å": {"Si85–F159": 2.26, "O161–H160": 0.97, "N99–H162": 1.08, "F159–H160": 2.43, "O161–H162": 3.17, "Si85–N99": 1.82}, "angles_deg": {"H160–F159–Si85": 122, "N99–Si85–F159": 71, "F159–H160–O161": 141, "H162–O161–H160": 63, "O161–H162–N99": 101, "Si85–N99–H162": 109}, "stiff_vibrations_per_cm": [1318, 1575, 1602, 2470, 2571, 3246, 3410, 3691], "bonded_neighbours_Å": {"Si85": "N94 1.71, N79 1.81, N99 1.82, S157 2.16, F159 2.26", "N99": "H132 1.03, H162 1.08, Si72 1.78, Si85 1.82", "F159": "Si85 2.26", "H160": "O161 0.97", "O161": "H160 0.97, H163 0.98", "H162": "N99 1.08"}, "bader_charges_e": {"Si85": 2.96, "N99": -1.85, "F159": -0.82, "H160": 0.65, "O161": -1.33, "H162": 0.53}, "gap_eV": {"r²SCAN+rVV10": 4.18, "HSE06-D3(BJ)": 4.72}, "dipole_e_Å": -0.01}, {"state": "intermediate 4", "is": "a minimum", "energy_eV": -0.06, "lengths_Å": {"Si85–F159": 1.76, "O161–H160": 0.98, "N99–H162": 1.07, "F159–H160": 2.94, "O161–H162": 3.14, "Si85–N99": 1.87}}, {"state": "intermediate 5", "is": "a minimum", "energy_eV": -0.1, "lengths_Å": {"Si85–F159": 1.75, "O161–H160": 0.98, "N99–H162": 1.07, "F159–H160": 2.98, "O161–H162": 3.12, "Si85–N99": 1.87}}, {"state": "saddle 4", "is": "a saddle", "energy_eV": 0.78, "lengths_Å": {"Si85–F159": 1.66, "O161–H160": 0.98, "N99–H162": 1.0, "F159–H160": 3.85, "O161–H162": 3.55, "Si85–N99": 2.69}, "angles_deg": {"H160–F159–Si85": 110, "N99–Si85–F159": 61, "F159–H160–O161": 107, "H162–O161–H160": 69, "O161–H162–N99": 69, "Si85–N99–H162": 68}, "stiff_vibrations_per_cm": [1579, 1674, 2587, 3347, 3458, 3520, 3615], "bonded_neighbours_Å": {"Si85": "F159 1.66, N94 1.73, N79 1.78, S157 2.31", "N99": "H162 1.00, H132 1.01, Si72 1.68", "F159": "Si85 1.66", "H160": "O161 0.98", "O161": "H160 0.98, H163 0.98", "H162": "N99 1.00"}, "bader_charges_e": {"Si85": 2.96, "N99": -1.7, "F159": -0.87, "H160": 0.64, "O161": -1.34, "H162": 0.49}, "gap_eV": {"r²SCAN+rVV10": 4.09, "HSE06-D3(BJ)": 4.7}, "dipole_e_Å": 0.04}, {"state": "the path's end", "is": "a minimum", "energy_eV": 0.68, "lengths_Å": {"Si85–F159": 1.68, "O161–H160": 0.98, "N99–H162": 1.0, "F159–H160": 4.11, "O161–H162": 3.39, "Si85–N99": 3.03}, "stiff_vibrations_per_cm": [1591, 1672, 2595, 3337, 3378, 3480, 3584], "bonded_neighbours_Å": {"Si85": "F159 1.68, N94 1.74, N79 1.80, N100 2.03, S157 2.32", "N99": "H162 1.00, H132 1.02, Si72 1.69", "F159": "Si85 1.68", "H160": "O161 0.98", "O161": "H163 0.98, H160 0.98", "H162": "N99 1.00"}, "bader_charges_e": {"Si85": 3.0, "N99": -1.73, "F159": -0.87, "H160": 0.65, "O161": -1.35, "H162": 0.52}, "gap_eV": {"r²SCAN+rVV10": 4.08, "HSE06-D3(BJ)": 4.65}, "dipole_e_Å": 0.03, "other_bonds_since_the_reactants": "Si85–N100 formed"}, {"state": "the surface after the step", "is": "a minimum", "lengths_Å": {"Si85–F159": 1.67, "N99–H162": 1.0, "Si85–N99": 2.98}, "stiff_vibrations_per_cm": [1581, 2597, 3509, 3630], "bonded_neighbours_Å": {"Si85": "F159 1.67, N94 1.74, N79 1.80, N100 2.02, S157 2.34", "N99": "H162 1.00, H132 1.01, Si72 1.66", "F159": "Si85 1.67", "H162": "N99 1.00"}, "bader_charges_e": {"Si85": 3.0, "N99": -1.75, "F159": -0.87, "H162": 0.52}, "gap_eV": {"r²SCAN+rVV10": 3.93, "HSE06-D3(BJ)": 4.46}, "band_edges_from_the_vacuum_eV": {"r²SCAN+rVV10": {"highest_filled": -4.82, "lowest_empty": -0.88}, "HSE06-D3(BJ)": {"highest_filled": -5.43, "lowest_empty": -0.97}}, "dipole_e_Å": 0.27, "other_bonds_since_the_reactants": "Si85–N100 formed"}, {"state": "the leaving gas", "is": "a molecule of H₂O", "lengths_Å": {"O161–H160": 0.96}, "stiff_vibrations_per_cm": [1628, 3779, 3883], "bonded_neighbours_Å": {"H160": "O161 0.96", "O161": "H160 0.96, H163 0.96"}, "bader_charges_e": {"H160": 0.61, "O161": -1.22}, "homo_lumo_gap_eV": {"r²SCAN+rVV10": 7.2, "HSE06-D3(BJ)": 7.95}}]}, "structures": {"about": "Positions in Å of the reacting groups and the atoms that hold them, with the vacuum along +z. The minima and saddles are r²SCAN+rVV10's. The slab is periodic in its plane, so two bonded atoms may be printed a cell apart.", "the path's start": "Si72 -1.17 2.41 11.55; N79 1.95 1.37 11.56; Si85 1.52 2.23 13.00; N94 2.20 3.80 13.14; N99 -0.16 2.41 12.93; N100 4.58 2.46 12.93; H132 -0.50 3.08 13.63; S157 2.04 1.41 14.93; F159 -1.82 5.97 16.38; H160 -2.04 5.03 16.19; O161 -2.70 3.74 15.76; H162 -2.36 2.95 15.29; H163 -3.36 4.18 15.15", "saddle 1": "Si72 -1.24 2.40 11.52; N79 1.87 1.36 11.62; Si85 1.50 2.24 13.08; N94 2.15 3.82 13.15; N99 -0.27 2.61 13.01; N100 4.53 2.45 12.94; H132 -0.28 3.64 13.09; S157 1.86 1.27 14.91; F159 -0.25 3.48 16.55; H160 -1.05 3.31 15.89; O161 -1.96 3.15 14.93; H162 -0.98 2.59 13.91; H163 -2.27 4.05 14.77", "saddle 2": "Si72 -1.20 2.42 11.52; N79 1.91 1.36 11.59; Si85 1.57 2.22 13.05; N94 2.16 3.81 13.13; N99 -0.22 2.42 13.03; N100 4.55 2.47 12.93; H132 -0.45 3.25 13.61; S157 2.04 1.30 14.90; F159 -0.39 3.17 15.91; H160 -1.66 3.36 15.61; O161 -2.66 3.37 15.23; H162 -0.72 1.67 13.66; H163 -3.06 4.24 15.28", "saddle 3": "Si72 -1.19 2.40 11.50; N79 1.93 1.38 11.64; Si85 1.59 2.20 13.21; N94 2.17 3.81 13.11; N99 -0.20 2.37 12.99; N100 4.63 2.53 12.92; H132 -0.42 3.20 13.55; S157 2.46 1.17 14.89; F159 0.67 2.74 15.20; H160 -1.53 3.76 15.38; O161 -2.46 3.52 15.47; H162 -0.70 1.64 13.63; H163 -2.99 4.27 15.11", "saddle 4": "Si72 -1.25 2.45 11.49; N79 2.04 1.37 11.67; Si85 2.26 2.02 13.31; N94 2.30 3.75 13.28; N99 -0.33 2.59 12.89; N100 4.55 2.50 12.85; H132 -0.80 3.15 13.60; S157 3.39 0.95 15.02; F159 1.11 1.45 14.37; H160 -1.48 4.20 15.10; O161 -2.32 3.75 15.29; H162 -0.21 1.69 13.31; H163 -3.03 4.38 15.04", "the path's end": "Si72 -1.24 2.47 11.52; N79 2.09 1.37 11.63; Si85 2.46 1.98 13.28; N94 2.28 3.71 13.28; N99 -0.44 2.81 12.98; N100 4.39 2.42 12.85; H132 -1.13 3.20 13.61; S157 3.37 0.96 15.14; F159 1.17 1.30 14.10; H160 -1.43 4.31 15.13; O161 -2.27 3.81 15.27; H162 -0.02 2.04 13.46; H163 -3.00 4.44 15.04"}, "notes_on_the_results": {"doubts": ["Intermediate 3 lies 0.56 eV above intermediate 2. No path up to it was converged, so a higher saddle may lie there."]}, "run_times": ["relaxations with the learned potential PET-MAD and D3(BJ) (158 atoms): 125 s on 8 vCPUs (AMD EPYC).", "search for the lowest product with the learned potential PET-MAD and D3(BJ), 2 runs (160 to 163 atoms): 630 to 834 s each on 16 vCPUs (AMD EPYC).", "search for the step's paths with the learned potential PET-MAD and D3(BJ) (163 atoms): 13,768 s on 16 vCPUs (AMD EPYC).", "starts for a second search with the learned potential PET-MAD and D3(BJ) (163 atoms): 607 s on 8 vCPUs (AMD EPYC).", "searches for saddles and their ends with a learned potential, and not DFT (163 atoms): 124 s on one shared H100.", "single points on a second search's paths with the learned potential PET-MAD and D3(BJ) (163 atoms): 445 s on 4 vCPUs (AMD EPYC).", "first guesses at the step's saddles with the learned potential PET-MAD and D3(BJ) (160 atoms): 542 s on 16 vCPUs (Intel Xeon).", "relaxations with a learned potential, and not DFT (160 atoms): 39 s on one shared H100.", "checks of the proposed structures with the learned potential PET-MAD and D3(BJ) (160 atoms): 27 s on 8 vCPUs (AMD EPYC).", "search for adsorbed complexes with the learned potential PET-MAD and D3(BJ), 3 runs (163 atoms): 913 to 1,339 s each on 16 vCPUs (AMD EPYC, Intel Xeon).", "single points of a molecule or a capped cluster in HSE06-D3(BJ), ωB97M-V, r²SCAN+rVV10, in a triple-zeta basis, in PySCF, 10 runs (34 to 39 atoms): 291 to 605 s each on 16 vCPUs (AMD EPYC, Intel Xeon).", "single points of a molecule or a capped cluster in HSE06-D3(BJ), ωB97M-V, r²SCAN+rVV10, in a triple-zeta basis, in PySCF, 3 runs (2 to 3 atoms): 6 to 12 s each on 8 vCPUs (AMD EPYC)."]}